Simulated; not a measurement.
{"formula": "CaLaON", "space_group": "Pbcm", "property": "Bader charges", "method": {"name": "r²SCAN, with Bader's analysis of the density", "program": "our DFT code", "known_error": "In our tests on over 100 crystals, our DFT code's and VASP's mean charges of an element differed by 0.01 e in the median, and by about 0.3 e at most, in perchlorates, where our DFT code's match a calculation with all the electrons."}, "notes": ["A Bader charge is not an oxidation state: in a salt it's usually smaller, and in an alloy it also counts how the atoms share the space.", "Our own script averages the atoms' charges, and gives any maximum of the density on a bond between two like atoms of a non-metal or metalloid to those atoms.", "The remaining notes are on the crystal's structure and ground state.", "The crystal's relaxation began in space group Pca2_1 with 16 atoms in the primitive cell, and ended within 0.03 Å of the higher symmetry of space group Pbcm.", "The gap in r²SCAN is typically 20 to 30% too narrow, by our tests."], "structure": {"cell": {"a": 8.786, "b": 6.727, "c": 5.109}, "sites": [["Ca", "4d", 0.1149, 0.0765, 0.25], ["La", "4d", 0.3641, 0.5592, 0.25], ["O", "4d", 0.111, 0.4135, 0.25], ["N", "4d", 0.3663, 0.9185, 0.25]], "relaxed_in": "r²SCAN", "starting_structure": "a calculated one from the Open Quantum Materials Database"}, "values": {"mean_charges_e": {"Ca": 1.51, "La": 1.83, "O": -1.5, "N": -1.84}, "mean_basin_volumes_Å3": {"Ca": 13.4, "La": 21.9, "O": 19.3, "N": 20.8}}, "ground_state": {"method": "r²SCAN", "program": "our DFT code", "energy_above_hull_meV_per_atom": 106, "magnetic_order": "none"}, "run_times": {"this_property": ["Our DFT code, r²SCAN single point with Bader charges (16 atoms, 120 k-points): 29 s on 4 vCPUs (Intel Xeon)."]}}